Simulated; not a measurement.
{"formula": "Na2Sr3CeS6", "space_group": "C2/m", "property": "electric field gradients and quadrupole couplings", "method": {"name": "r²SCAN+rVV10", "program": "dft", "known_error": "In our tests on 74 crystals, 83 quadrupole couplings of various elements lay typically 10% from the measured ones, and within 25% four times in five, though small ones can be far off."}, "notes": ["The gradients are for atoms at rest. Vzz is the tensor's principal value of largest size. A coupling is the size of eQVzz/h, for the isotope's tabulated quadrupole moment Q (Stone, IAEA, INDC(NDS)-0833, 2021). A site's number counts its element's sites in the structure's order.", "Spin–orbit coupling is left out, which can move the gradients at and beside Ce. In our tests it moved some heavy elements' by next to nothing, and Bi's in Bi₂Se₃ by over half.", "The remaining notes are on the crystal's structure and ground state.", "r²SCAN leaves the 4f electron of trivalent Ce at the Fermi level, which can make an insulator a metal. A partly filled 4f shell has several states in r²SCAN, and a calculation can end in one that is up to 0.1 eV per atom above the lowest.", "The gap in r²SCAN+rVV10 is typically 20 to 30% too narrow, by our tests."], "caution": "The crystal's structure or ground state is in some doubt; see the notes after the results.", "structure": {"cell": {"a": 7.198, "b": 12.453, "c": 7.111, "beta": 109.54}, "sites": [["Na", "4g", 0, 0.1652, 0], ["Sr", "2c", 0, 0, 0.5], ["Sr", "4h", 0, 0.3279, 0.5], ["Ce", "2b", 0, 0.5, 0], ["S", "4i", 0.2668, 0, 0.2374], ["S", "8j", 0.237, 0.3422, 0.237]], "relaxed_in": "r²SCAN+rVV10", "starting_structure": "a calculated one from the Alexandria database"}, "values": {"sites": {"Na": {"Vzz_1e21_V_per_m2": 0.22, "asymmetry": 0.26, "Vzz_axis": "at 59° to its shortest bond (to S)", "isotope": "23Na", "quadrupole_coupling_size_MHz": 0.555, "highest_NQR_line_MHz": 0.281}, "Sr1": {"Vzz_1e21_V_per_m2": 5.15, "asymmetry": 0.68, "isotope": "87Sr", "quadrupole_coupling_size_MHz": 38.0, "highest_NQR_line_MHz": 6.09}, "Sr2": {"Vzz_1e21_V_per_m2": -2.71, "asymmetry": 0.2, "isotope": "87Sr", "quadrupole_coupling_size_MHz": 20.0, "highest_NQR_line_MHz": 3.32}, "Ce": {"Vzz_1e21_V_per_m2": -1.77, "asymmetry": 0.57}, "S1": {"Vzz_1e21_V_per_m2": 1.02, "asymmetry": 0.65, "isotope": "33S", "quadrupole_coupling_size_MHz": 1.72, "highest_NQR_line_MHz": 0.918}, "S2": {"Vzz_1e21_V_per_m2": 1.16, "asymmetry": 0.16, "isotope": "33S", "quadrupole_coupling_size_MHz": 1.95, "highest_NQR_line_MHz": 0.977}}}, "ground_state": {"method": "r²SCAN+rVV10", "program": "dft", "energy_above_hull_meV_per_atom": 26, "magnetic_order": "none"}, "notes_on_the_results": {"notes": ["The remaining notes are on the crystal's structure and ground state.", "Its Ce comes out tetravalent, with no moment, which is doubtful in a compound without N, O, F or Cl: in our tests Ce was trivalent in all 30 such compounds that had a gap and a measured structure, though most of their formulas ask for that. So the real crystal, if it exists, may have moments on Ce, and then a narrower gap or none, whatever the method's usual error."]}, "run_times": {"this_property": ["r²SCAN+rVV10 single point with electric field gradients (12 atoms, 135 k-points): 18 s on 16 vCPUs (Intel Xeon)."]}}